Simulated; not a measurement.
{"formula": "HgV2(P2O7)2", "space_group": "P-1", "property": "band gap and magnetic moments under pressure", "method": {"name": "r²SCAN+U (U = 1 eV on V), from cells of slightly less and more volume with the shape and atoms relaxed, at 0 K", "program": "dft", "known_error": "In our tests of r²SCAN on nine mostly stiff crystals without moments, the gap's dE/d ln V was on average 1.0 eV from the measured one and its dE/dP 7 meV per GPa, though a soft crystal's error per GPa can be many times that, and those tests say nothing of a magnet's slopes."}, "notes": ["The slopes leave out spin–orbit coupling, which can change them.", "The remaining notes are on the crystal's structure and ground state.", "In our tests on oxides, the gap in r²SCAN with a U missed measured ones by 0.5 eV on average, and was about as often too wide as too narrow.", "r²SCAN+U can choose the wrong magnetic order, or give one to a crystal that really has none."], "caution": "The crystal's structure or ground state is in some doubt; see the notes after the results.", "structure": {"cell": {"a": 4.86, "b": 6.916, "c": 8.114, "alpha": 93.03, "beta": 93.28, "gamma": 106.1}, "sites": [["Hg", "1a", 0, 0, 0], ["V", "1b", 0, 0, 0.5], ["V", "1e", 0.5, 0.5, 0], ["P", "2i", 0.0286, 0.6406, 0.7577], ["P", "2i", 0.3804, 0.7576, 0.3071], ["O", "2i", 0.1234, 0.8188, 0.6589], ["O", "2i", 0.1332, 0.3034, 0.0901], ["O", "2i", 0.1737, 0.8873, 0.3108], ["O", "2i", 0.2071, 0.5317, 0.3479], ["O", "2i", 0.2673, 0.5569, 0.8169], ["O", "2i", 0.3747, 0.1918, 0.5623], ["O", "2i", 0.4702, 0.742, 0.1293]], "relaxed_in": "r²SCAN+U (U = 1 eV on V)", "starting_structure": "a measured one from the Crystallography Open Database"}, "values": {"gap_slope_with_pressure_meV_per_GPa": null, "gap_slope_with_log_volume_eV": null, "least_direct_gap_slope_with_log_volume_eV": null, "log_moment_slope_with_log_volume": null, "hydrostatic_bulk_modulus_GPa": null}, "ground_state": {"method": "r²SCAN+U", "program": "dft", "energy_above_hull_meV_per_atom": 0, "band_gap_eV": 1.21, "band_gap_with_spin_orbit_eV": 1.22, "magnetic_order": "ferromagnetic", "kind_of_order_is_decided_in_this_method": false}, "notes_on_the_results": {"notes": ["Under pressure the structure rearranges, with atoms moving by up to 0.13 Å, so the numbers that follow may be far off, and don't count as results. With 2% less and more volume (steps of 0.02 in ln V), and the shape and atoms relaxed, in the same magnetic order, the pressure changes by +1.03 and −1.21 GPa, which is a bulk modulus of 55.9 GPa. Each 1% of volume changes a by 0.35%, b by −0.06% and c by 0.55%, and the angles too. The r²SCAN+U gap changes by −47 meV when squeezed and by +38 meV when stretched. Those make no single slope, as the top of the valence bands moves to another k-point when squeezed. The squeezed side alone gives a dE/d ln V of 2.33 eV and the stretched side 1.89, and neither counts as a result. The least direct gap changes by +3 meV when squeezed and by −3 meV when stretched, so its dE/d ln V is −0.17 eV and its dE/dP is 3.1 meV per GPa. The integral of the spin density's size, which is 0.20 μB per atom, changes by −0.03% when squeezed and by +0.09% when stretched, so d ln m/d ln V is 0.03. The net moment doesn't change.", "The remaining notes are on the crystal's structure and ground state.", "The magnetic order is undecided, since the lowest states are too close to rank with confidence.", "The gap depends on the order: in r²SCAN+U and on the same k-points, another state, with opposed spins and no net moment, has a gap that is 0.11 eV wider."]}, "run_times": {"this_property": ["r²SCAN+U relaxation in a fixed cell, 11 runs (21 atoms, 160 k-points, spin-polarised): from 78 s (4 steps) to 4.0 min (7 steps) on 16 vCPUs (AMD EPYC), summing to 26 min.", "r²SCAN+U single point with band energies, 3 runs (21 atoms, 160 k-points, bands at 67 k-points, spin-polarised): 41 to 57 s each on 16 vCPUs (AMD EPYC), summing to 2.4 min.", "Together these used 7.6 vCPU-hours."]}}